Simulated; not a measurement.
{"formula": "AgSiBO4", "space_group": "I-4", "property": "electric field gradients and quadrupole couplings", "method": {"name": "r²SCAN", "program": "dft", "known_error": "In our tests on 74 crystals, 83 quadrupole couplings of various elements lay typically 10% from the measured ones, and within 25% four times in five, though small ones can be far off."}, "notes": ["The gradients are for atoms at rest. Vzz is the tensor's principal value of largest size. A coupling is the size of eQVzz/h, for the isotope's tabulated quadrupole moment Q (Stone, IAEA, INDC(NDS)-0833, 2021).", "The remaining notes are on the crystal's structure and ground state.", "r²SCAN puts Cu's and Ag's filled d levels too high, so such a compound's gap is typically 0.8 to 1.5 eV too narrow, and can close."], "structure": {"cell": {"a": 4.757, "c": 6.935}, "sites": [["Ag", "2a", 0, 0, 0], ["Si", "2b", 0, 0, 0.5], ["B", "2c", 0, 0.5, 0.25], ["O", "8g", 0.1022, 0.2649, 0.3692]], "relaxed_in": "r²SCAN", "starting_structure": "a calculated one from the Alexandria database"}, "values": {"sites": {"Ag": {"Vzz_1e21_V_per_m2": 6.35, "asymmetry": 0.0}, "Si": {"Vzz_1e21_V_per_m2": 0.21, "asymmetry": 0.0}, "B": {"Vzz_1e21_V_per_m2": -0.018, "asymmetry": 0.0, "Vzz_axis": "along c", "isotope": "11B", "quadrupole_coupling_size_MHz": 0.017, "highest_NQR_line_MHz": 0.009}, "O": {"Vzz_1e21_V_per_m2": 9.58, "asymmetry": 0.38, "isotope": "17O", "quadrupole_coupling_size_MHz": 5.93, "highest_NQR_line_MHz": 1.73}}}, "ground_state": {"method": "r²SCAN", "program": "dft", "energy_above_hull_meV_per_atom": 40, "magnetic_order": "none"}, "notes_on_the_results": {"notes": ["By Löwdin's projections, B's p orbital along the axis of Vzz holds 0.60 electrons, and the two across it 0.59 each on average. These counts move charge from anions to cations, so they compare only between sites with like neighbours, and to about 0.03 electron. In our tests an imbalance of under 0.2 electron followed the gradient poorly."]}, "run_times": {"this_property": ["r²SCAN single point with electric field gradients (7 atoms, 8×8×8 k-mesh): 8 s on 4 vCPUs (AMD EPYC).", "r²SCAN single point (7 atoms, 8×8×8 k-mesh): 10 s on 4 vCPUs (AMD EPYC).", "Together these used 72 vCPU-seconds."]}}